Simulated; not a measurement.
{"formula": "AuSn2Se4", "space_group": "Cc", "property": "orbital make-up of the electronic states", "method": {"name": "r²SCAN+rVV10, with Löwdin's projections of the states", "program": "our DFT code", "known_error": "In our tests on 61 crystals, our DFT code and VASP agreed within 0.05 eV on a centre and 1 point on a share nine times in ten, but another choice of orbitals often changes a share by 10 to 60% of itself, and typically moves a centre by 0.1 eV, or by 0.3 for an early metal's d and 0.7 for a metal's p."}, "notes": ["Our DFT code projects the states on free atoms' orbitals, made orthogonal by Löwdin's method, and our own script averages over energy, so counts and shares are approximate.", "A shell's centre is the mean energy of the middle 80% of its filled states, over all its element's atoms, and its marks are the means around their 10% and 90% points. Its count includes its share of the bonds, so a formally empty shell has one too.", "Energies are from the Fermi level, and states are counted down to −12 eV, or −17 for Sn 5s, Sn 5p and Se 4p. A shell may have gaps between its marks, so its centre is a mean and needn't be a level. Weight in a distant band can pull a mark far out, and the centre too.", "Densities of states are of both spins, and are converged to about 5%, except beside narrow peaks and in dips. Those at the Fermi level are averaged over about 0.1 eV, so beside a steep edge they take in its tail.", "The rest of the states lies in shells that aren't named, such as most elements' outer s, or in no orbital, as between the atoms. Most metals' empty p shells aren't projected on, so their neighbours' counts and shares take in part of that weight.", "These states are calculated without spin–orbit coupling, which would split Au 5d, Se 4p and Sn 5p."], "structure": {"cell": {"a": 10.274, "b": 11.808, "c": 7.825, "beta": 131.02}, "sites": [["Au", "4a", 0, 0.1258, 0], ["Sn", "4a", 0.0725, 0.4888, 0.7292], ["Sn", "4a", 0.3451, 0.2386, 0.7743], ["Se", "4a", 0.0612, 0.2564, 0.7391], ["Se", "4a", 0.1239, 0.2708, 0.2928], ["Se", "4a", 0.3238, 0.0063, 0.7645], ["Se", "4a", 0.3324, 0.4794, 0.7101]], "relaxed_in": "r²SCAN+rVV10", "starting_structure": "a calculated one from the Alexandria database"}, "values": {"filled_shells": {"Au 5d": {"electrons_per_atom": 9.6, "centre_eV": -3.82, "lower_mark_eV": -5.3, "upper_mark_eV": -2.0}, "Sn 5s": {"electrons_per_atom": 1.5, "centre_eV": -7.38, "lower_mark_eV": -11.9, "upper_mark_eV": -1.7}, "Sn 5p": {"electrons_per_atom": 2.0, "centre_eV": null, "lower_mark_eV": null, "upper_mark_eV": -2.3}, "Se 4p": {"electrons_per_atom": 4.5, "centre_eV": -3.43, "lower_mark_eV": -6.7, "upper_mark_eV": -1.3}}, "states_at_the_fermi_level_per_eV_per_atom": 0.24, "mean_states_per_eV_per_atom_in_ranges_from_the_fermi_level": {"−1.5 to 0 eV": 0.33, "−0.3 to 0 eV": 0.22, "0 to 0.3 eV": 0.28, "0 to 1.5 eV": 0.29}, "shares_at_the_fermi_level_percent": {"Se 4p": 56, "Sn 5s": 26, "Au 5d": 5, "Sn 5p": 4, "the rest": 8}, "states_at_the_fermi_level_per_eV_per_atom_of_its_element": {"Au 5d": 0.09, "Sn 5s": 0.22, "Sn 5p": 0.037, "Se 4p": 0.24}}, "ground_state": {"method": "r²SCAN+rVV10", "program": "our DFT code", "energy_above_hull_meV_per_atom": 91, "magnetic_order": "none"}, "notes_on_the_results": {"notes": ["Part of Sn 5p lies far down, among the s bands, which pull its lower mark down to −13.9 eV, and can pull its centre too, which comes out at −5.67 eV, so neither is given as a value.", "Within 1.5 eV of the Fermi level the density of states, per eV and atom and averaged over about 0.1 eV, is highest (0.89) at the lower end of that range. Within 1.5 eV of the Fermi level it is lowest (0.005) at +1.35 eV.", "The remaining notes are on the crystal's structure and ground state.", "The crystal's structure is within 0.1 Å of space group I4_1md."]}, "run_times": {"this_property": ["Our DFT code, r²SCAN+rVV10 single point with density of states (14 atoms, 6×6×6 k-mesh, 1,100-point k-mesh for the density of states): 3.5 min on 16 vCPUs (AMD EPYC)."]}}